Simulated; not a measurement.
{"material": "amorphous N₄₀Si₃₀B₁₅H₁₅ at 2.541 g/cm³", "nominal_atomic_percent": {"B": 15.0, "H": 15.0, "N": 40.0, "Si": 30.0}, "how_its_cells_were_made": "Learned potentials (NEPs) cooled 6 melts of about 113 atoms (starting temperature 3700 to 4000 K) at 8 to 8.8 K/ps, at the stated density. Of several coolings of each, the amorphous one of lowest energy was annealed by the learned potential PET-MAD. The amorphous ones were 6 from the NEP fitted to PBEsol. VASP, in r²SCAN+rVV10 without spin, then relaxed each glass's atoms at 0 K. Springs hindered gas molecules from forming while it was hot. The density is an input. So fast a quench leaves far more dangling bonds than a real film has, and the composition may really crystallise or unmix.", "cell": "Number 6 of 6. One cell's values scatter about the glass's.", "atoms_in_the_cell": {"B": 17, "H": 17, "N": 46, "Si": 34}, "structure": {"method": "A learned potential's quench, last relaxed in r²SCAN+rVV10 by our DFT code.", "cubic_cell_side_angstrom": 10.556, "positions_angstrom": {"B": [[7.05, 6.18, 9.34], [3.24, 0.17, 6.74], [5.18, 1.56, 7.34], [7.62, 9.28, 10.37], [2.35, 3.19, 10.47], [9.46, 5.4, 2.58], [5.25, 0.33, 5.1], [9.13, 5.29, 5.11], [7.48, 2.31, 8.22], [8.72, 7.46, 3.65], [0.49, 7.6, 9.28], [9.69, 3.23, 1.38], [10.03, 9.72, 10.2], [10.06, 9.4, 3.09], [10.48, 3.48, 3.87], [5.54, 6.33, 3.41], [9.58, 3.17, 9.3]], "H": [[1.72, 6.63, 3.86], [6.32, 9.38, 6.85], [7.11, 3.27, 3.22], [10.23, 7.32, 8.41], [5.03, 0.36, 0.39], [6.37, 5.8, 4.1], [7.06, 1.51, 0.52], [6.25, 7.33, 5.84], [5.98, 2.48, 10.09], [4.35, 7.73, 7.49], [4.99, 5.47, 6.42], [4.26, 9.98, 8.72], [6.79, 9.88, 2.43], [5.89, 1.89, 1.71], [4.4, 7.72, 9.89], [1.04, 0.24, 5.28], [6.54, 3.82, 7.21]], "N": [[4.22, 5.82, 3.49], [2.34, 6.92, 1.26], [0.44, 10.1, 2.39], [10.03, 3.97, 8.06], [0.81, 5.95, 9.74], [4.64, 8.27, 0.18], [3.33, 8.45, 2.7], [9.8, 1.62, 6.67], [7.33, 3.65, 7.83], [3.99, 3.13, 2.98], [6.58, 1.3, 7.72], [6.57, 6.59, 8.06], [1.61, 8.42, 8.6], [3.37, 2.13, 0.07], [8.7, 9.97, 7.82], [2.11, 4.16, 0.96], [1.93, 3.42, 9.09], [8.73, 10.15, 0.09], [9.76, 3.75, 10.55], [8.48, 5.8, 9.26], [9.48, 8.18, 2.65], [6.04, 5.92, 10.45], [10.22, 1.95, 3.99], [1.73, 2.98, 6.5], [9.04, 6.05, 3.83], [10.35, 8.33, 10.41], [7.79, 8.37, 4.37], [6.6, 9.66, 9.45], [5.95, 7.43, 2.57], [1.46, 3.87, 3.82], [9.92, 4.08, 5.19], [1.63, 1.83, 1.96], [8.72, 1.96, 9.11], [0.22, 0.14, 9.35], [2.48, 0.62, 7.95], [4.35, 2.52, 8.0], [9.52, 1.82, 1.41], [9.85, 4.03, 2.56], [3.87, 0.41, 2.45], [9.36, 6.07, 1.3], [5.15, 9.55, 4.48], [5.79, 1.38, 4.27], [8.43, 5.73, 6.29], [4.55, 0.66, 6.38], [7.6, 8.05, 0.49], [2.55, 9.96, 0.19]], "Si": [[9.25, 7.75, 1.07], [7.47, 7.17, 6.64], [8.98, 9.7, 4.76], [2.86, 6.83, 2.95], [2.31, 5.65, 0.19], [4.49, 5.29, 9.71], [8.96, 1.47, 5.05], [1.8, 10.06, 9.11], [1.13, 4.85, 8.36], [3.01, 8.5, 1.05], [8.46, 1.23, 0.28], [7.02, 10.17, 7.88], [2.32, 3.31, 2.48], [2.1, 9.77, 5.45], [8.49, 4.93, 7.78], [9.74, 5.44, 10.37], [2.11, 6.02, 6.69], [9.68, 0.73, 8.14], [1.15, 8.13, 6.88], [4.64, 2.93, 9.69], [6.1, 7.31, 0.88], [10.55, 3.14, 6.49], [9.33, 8.69, 6.78], [5.01, 9.85, 9.96], [6.74, 2.81, 4.61], [0.16, 1.15, 2.53], [6.42, 8.87, 3.46], [4.81, 6.32, 7.63], [2.29, 4.19, 5.3], [4.93, 1.71, 2.8], [3.59, 9.76, 3.68], [4.42, 4.19, 4.31], [2.61, 2.35, 7.86], [2.8, 0.87, 1.16]]}}, "density": {"method": "It's an input.", "g_per_cm3": 2.54}, "pressure": {"method": "The static pressure at that density, in r²SCAN+rVV10 by our DFT code.", "known_error": "It was within 1.5 GPa of VASP's in 19 films. It depends on the quench, and isn't a prediction of a deposited film's stress.", "gpa": 3.2}, "thermal_conductivity": {"method": "Calculated by the harmonic theory of Allen and Feldman, in r²SCAN+rVV10 without spin, by our plane-wave PAW DFT code. That relaxed the cell's atoms again at its volume, to 0.003 eV/Å, and found its force constants by perturbation theory, at 500 eV and the k-point (¼, ¼, ¼). They were interpolated to 4×4×4 wavevectors, with the long-ranged forces of the Born charges. A mode's diffusivity sums its couplings to the others by the heat flux, and we gave that sum's delta function a Gaussian's standard deviation of 1.9 meV, which is four spacings of the lower half of the modes. The modes have Bose–Einstein statistics, and the structure is frozen at every temperature. Anharmonicity, the long free paths of sound waves, any electrons' heat and a film's interfaces are left out.", "known_error": "It failed its check, and can read far too low. For 17 films of silicon nitride, silicon and carbon at room temperature, it gave a median 0.7 of the measured value, and 0.4 to 1.0 for eight in ten. It told them apart no better than one constant does. Hydrogenated silicon came out at a third of the measured value, and a bulk diamond-like carbon at under a tenth. Three carbon films read 0.8 to 1.5 at room temperature, and 0.4 to 0.9 at 100 K.", "cautions": ["Some of these results are doubtful; see the notes after them."], "at_300_k_w_per_m_k": 0.99, "along_x_y_and_z_at_300_k_w_per_m_k": [0.807, 1.13, 1.04], "by_temperature_w_per_m_k": {"100 K": 0.397, "150 K": 0.611, "200 K": 0.774, "250 K": 0.897, "300 K": 0.99, "400 K": 1.12, "500 K": 1.2, "600 K": 1.25}, "notes_on_the_results": {"cautions": ["In this cell, halving or doubling the Gaussian changes the value at 100 K by 12%."]}}, "dielectric_response": {"method": "Perturbation theory in r²SCAN+rVV10 by our DFT code, on a shifted 2×2×2 mesh, with the ions' part from the harmonic modes at Γ. One soft mode can dominate that part in a cell.", "known_error": "These weren't checked against measurements, and defect levels in a quenched cell's gap can inflate them. In 16 cells the electronic constant was a median 7% above that of a method in VASP, and the static one 11%.", "electronic_dielectric_constant": 5.15, "static_dielectric_constant": 9.22, "mean_born_charges_e": {"B": 2.05, "H": -0.36, "N": -2.51, "Si": 2.55}}, "run_times": ["r²SCAN+rVV10 relaxation, perturbation theory with a field and Allen–Feldman sums in our DFT code (114 atoms): 759 s on 16 vCPUs (AMD EPYC)."]}